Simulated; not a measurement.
{"formula": "La2NiFeO6", "space_group": "C2/m", "property": "Bader charges", "method": {"name": "r²SCAN+U (U = 2.4 eV on Ni and 2.5 eV on Fe), with Bader's analysis of the density", "program": "our DFT code", "known_error": "In our tests on over 100 crystals, our DFT code's and VASP's mean charges of an element differed by 0.01 e in the median, and by about 0.3 e at most, in perchlorates, where our DFT code's match a calculation with all the electrons."}, "notes": ["A Bader charge is not an oxidation state: in a salt it's usually smaller, and in an alloy it also counts how the atoms share the space.", "Our own script averages the atoms' charges, and gives any maximum of the density on a bond between two like atoms of a non-metal or metalloid to those atoms.", "Electrons between the atoms, as in an electride, count as an atom's unless the density has a maximum there.", "The remaining notes are on the crystal's structure and ground state.", "r²SCAN+U can choose the wrong magnetic order, or give one to a crystal that really has none."], "caution": "The crystal's structure or ground state is in some doubt; see the notes after the results.", "values": {"mean_charges_e": {"La": 2.16, "Ni": 1.4, "Fe": 1.93, "O": -1.27}, "mean_basin_volumes_Å3": {"La": 17.3, "Ni": 7.7, "Fe": 6.8, "O": 11.5}}, "structure": {"cell": {"a": 9.552, "b": 5.466, "c": 5.551, "beta": 125.57}, "sites": [["La", "4i", 0.2505, 0, 0.7562], ["Ni", "2a", 0, 0, 0], ["Fe", "2d", 0, 0.5, 0.5], ["O", "4i", 0.2527, 0, 0.3258], ["O", "8j", 0.0398, 0.2517, 0.7868]], "relaxed_in": "r²SCAN+U (U = 2.4 eV on Ni and 2.5 eV on Fe)", "starting_structure": "a calculated one from the Alexandria database"}, "ground_state": {"method": "r²SCAN+U", "program": "our DFT code", "energy_above_hull_meV_per_atom": 11, "magnetic_order": "ferromagnetic"}, "notes_on_the_results": {"notes": ["The remaining notes are on the crystal's structure and ground state.", "The crystal comes out as a metal with its U, which suits insulators: a U favours moments, and an order of charges or orbitals that would open a gap can be missed."]}, "run_times": {"this_property": ["Our DFT code, r²SCAN+U single point with Bader charges (10 atoms, 864 k-points, spin-polarised): 54 s on 16 vCPUs (AMD EPYC)."]}}